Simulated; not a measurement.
{"formula": "Cs2Pd3USe6", "space_group": "Fmmm", "property": "magnetic ordering temperature, exchange couplings and magnons", "method": {"name": "r²SCAN+rVV10 fit to collinear orders' energies, with a classical Monte Carlo", "program": "The DFT code and UppASD 6.0.2", "known_error": "Our tests had too few crystals with such spins to give its error."}, "notes": ["These values belong to the calculated collinear order, which may well not be the real one, and another order would have others.", "The couplings are from the energies of collinear orders, with the relaxed crystal held. 11 runs were made, in cells of up to 48 atoms. The k-meshes have 18 to 32 points.", "The Curie–Weiss temperature is much rougher than an ordering temperature, and can have the wrong sign where couplings compete.", "With the same couplings, quantum spins S would have mean-field and Curie–Weiss temperatures (S + 1)/S times as large as these classical ones.", "The remaining notes are on the crystal's structure and ground state.", "A partly filled 5f shell has several states in r²SCAN, and a calculation can end in one that is up to 0.1 eV per atom above the lowest, with another gap and another ranking of the magnetic orders.", "The ground state's moments on uranium are the spins alone, without the orbital moments that spin–orbit coupling brings. The real moments on uranium, and their order, may be quite different, or they may vanish.", "r²SCAN puts the filled 5f levels of uranium too high and the empty ones too low, so the real gap may be much wider than r²SCAN's.", "r²SCAN+rVV10 can choose the wrong magnetic order, or give one to a crystal that really has none."], "caution": "Some of these results are doubtful; see the notes after them.", "structure": {"cell": {"a": 10.11, "b": 15.603, "c": 17.588}, "sites": [["Cs", "8f", 0.25, 0.25, 0.25], ["Cs", "8h", 0, 0.1969, 0], ["Pd", "8g", 0.3285, 0, 0], ["Pd", "16n", 0.1642, 0, 0.1591], ["U", "8i", 0, 0, 0.3326], ["Se", "16m", 0, 0.1077, 0.2002], ["Se", "32p", 0.1904, 0.11, 0.4001]], "relaxed_in": "r²SCAN+rVV10", "starting_structure": "a measured one from the Crystallography Open Database"}, "values": {"curie_temperature_K": null}, "ground_state": {"method": "r²SCAN+rVV10", "program": "dft", "energy_above_hull_meV_per_atom": 0, "magnetic_order": "ferromagnetic", "kind_of_order_is_decided_in_this_method": false}, "notes_on_the_results": {"notes": ["Because of the f moments of U, none of the figures below is given as a value.", "They are fitted to E = −Σ J e·e over pairs of unit vectors, so a positive J favours parallel spins. There are 4 couplings, out to 9.3 Å, which take in those of longer bonds. Of the couplings, 2 are too small to tell from none, and taken as none. The fit misses the energies by 0.13 meV per spin, where those energies span 2.3 meV per spin. So large a misfit could hide weak couplings that matter, so the results are rough. The spins are U 2.0 μB, by the orders' net moments. Spin–orbit coupling is left out, and the functional describes the f moments of U badly, so what follows may be far from the truth.", "The chief couplings in meV, each with the first atom's number of such neighbours: U–U +0.77 (2 at 5.83 Å), +0.63 (1 at 5.89 Å).", "All of one atom's couplings add up to: U +2.16 meV.", "In the model this order is stable against every small turn, so no spiral, canting or other order lies lower.", "In a classical Monte Carlo (UppASD) it orders at 3.0 K, against 8.4 K in mean field. In one direction its order has next to no stiffness, since its layers or chains are hardly coupled or since couplings cancel, and a lone layer or chain of such spins never quite orders. So the Monte Carlo's figure is only an estimate: the temperature at which the order spreads across the finite sample that was simulated, or across one of its layers. Whether and where the real crystal orders would depend on its anisotropy and on quantum fluctuations, which are left out. The Curie–Weiss temperature is +8.4 K for these classical spins.", "Magnons, by UppASD's linear spin-wave theory without anisotropy: their band is 4.3 meV wide, and some spins twist almost freely, at least in one direction, so no stiffness is given for the long waves.", "The remaining notes are on the crystal's structure and ground state.", "The magnetic order is undecided, since the lowest states are too close to rank with confidence.", "The gap depends on the order: in r²SCAN+rVV10 and on the same k-points, another state, with opposed spins and no net moment, has a gap that is 0.10 eV wider.", "The ground state's band edges weren't searched for again with spin–orbit coupling, so its gap with that may be too wide."]}, "run_times": {"this_property": ["r²SCAN+rVV10 single point, 11 runs (spin-polarised): from 32 s (24 atoms, 32 k-points) to 2.2 min (48 atoms, 18 k-points) on 16 vCPUs (AMD EPYC), summing to 14 min.", "UppASD, classical Heisenberg Monte Carlo temperature scan with the model's ground state and spin waves (2 spins and 3 couplings per cell, supercells of some thousands of spins): 26 s on 16 vCPUs (AMD EPYC).", "Together these used 3.7 vCPU-hours."]}}